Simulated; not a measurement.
{"formula": "Mo15S19", "space_group": "P6_3/m", "property": "dilute substitutional solute", "of": {"solute": "Cr"}, "method": {"name": "r²SCAN supercell, relaxed in a fixed cell and corrected for its strain", "program": "dft", "known_error": "In pure non-magnetic metals, plain r²SCAN missed 22 measured heats of solution by 0.13 eV on average and up to 0.5, 32 changes of volume by 0.6 Å³ and up to 3.8, with transition metals' the worst, and 18 bindings with a vacancy by 0.07 eV and up to 0.2, and all three heats at saturation were 0.3 to 0.7 eV too high; no compound was checked; no magnet was checked in this functional."}, "notes": ["An element's sites are numbered in the order in which the structure lists them."], "caution": "Some of these results are doubtful; see the notes after them.", "structure": {"cell": {"a": 9.248, "c": 19.111}, "sites": [["Mo", "6h", 0.161, 0.5053, 0.25], ["Mo", "12i", 0.0157, 0.1738, 0.0632], ["Mo", "12i", 0.1733, 0.6814, 0.1302], ["S", "4e", 0, 0, 0.1598], ["S", "4f", "1/3", "2/3", 0.0337], ["S", "6h", 0.0392, 0.6896, 0.25], ["S", "12i", 0.0158, 0.3793, 0.1434], ["S", "12i", 0.0264, 0.3147, 0.5468]], "relaxed_in": "r²SCAN", "starting_structure": "a measured one from the Crystallography Open Database"}, "values": {"replaces": "Mo", "site": ["Mo", "12i", 0.0157, 0.1738, 0.0632], "heat_of_solution_from_its_element_eV": -0.1, "chemical_potential_of_the_replaced_atom_for_that_heat_from_its_element_eV": 0.0, "heat_of_solution_at_saturation_eV": 0.32, "change_of_volume_Å3_per_solute_atom": 0.1, "solute_moment_μB": 2.2}, "ground_state": {"method": "r²SCAN", "program": "dft", "energy_above_hull_meV_per_atom": 73, "magnetic_order": "ferromagnetic", "kind_of_order_is_decided_in_this_method": false}, "notes_on_the_results": {"notes": ["One atom of Cr took the place of one of Mo or S in a ferromagnetic supercell of 68 atoms that repeats every 9.2 Å, and the atoms were relaxed in the fixed cell. Each of eight unlike sites was calculated.", "Its heat of solution on Mo2 is −0.10 eV, counted from antiferromagnetic bcc Cr (space group Im-3m), so dissolving it gives off heat. By these energies the host lies above a mixture of other phases, and so can't grow in equilibrium. The conditions that those would set stand in for its growth, with a chemical potential, counted from the element at 0 K, of 0.00 eV for Mo. The heat would be −0.05 eV on Mo3, 0.14 eV on Mo1, 0.32 eV on S1, 0.46 eV on S4, 0.47 eV on S3, 0.94 eV on S5 and 1.23 eV on S2. At saturation the heat on Mo2 is 0.32 eV, with chemical potentials, counted from the elements at 0 K, of −0.42 eV for Cr and 0.00 eV for Mo, in equilibrium with elemental Mo, solid MoS₂ from the Materials Project and solid Cr₃S₄ from the Materials Project. The higher the heat at saturation, the less dissolves. The host lies 73 meV per atom above its competing phases of other formulas, and is taken as level with them for the chemical potentials, which is a convention: setting them by the host and some of those phases could move a heat by many times that much. r²SCAN puts the magnetic metal Cr too low in energy beside many of its compounds, so a heat that is counted from it may be some tenths of an eV too high, above all where the solute loses its moment.", "With the Cr on Mo2, relaxing moves the nearest atoms: 5 S by between 0.19 Å inwards and 0.07 Å outwards; 4 Mo by 0.04 Å inwards on average. The Cr ends 0.24 Å off the site, and as nearest neighbours has 5 S at 2.30 to 2.37 Å and 4 Mo at 2.81 to 2.94 Å. By the cell's stress and the host's bulk modulus, each atom of Cr would hardly change the crystal's volume, by 0.1 Å³. The Cr has a moment of 2.24 μB. A real solute's may fluctuate or be screened, which this calculation can't show, and its size and heat depend on it. The cell has a net moment of 2.23 μB, along the solute's.", "On Mo3 the Cr would change the volume by +2.2 Å³, has a moment of 2.38 μB, and has 5 S at 2.32 to 2.46 Å and 4 Mo at 2.83 to 2.90 Å. On Mo1 it would change the volume by −0.6 Å³, has a moment of 1.80 μB, and has 4 S at 2.28 to 2.34 Å and 6 Mo at 2.78 to 2.80 Å. On S1 it would change the volume by −3.6 Å³, ends 2.14 Å off the site, has a moment of 3.35 μB, and has 4 S at 2.40 to 2.55 Å. On S4 it would change the volume by −0.6 Å³, ends 2.93 Å off the site, has a moment of 3.06 μB, and has 5 S at 2.35 to 2.56 Å.", "No site between the atoms was calculated. Each cell was relaxed again after the Cr had been pushed 0.3 Å off its place, so that no symmetry could hold it. That lowered the cell's energy by 0.51 eV for the lone Cr on S1 and 0.62 eV for the lone Cr on S2, and the results above are for those forms. A lower form may still have been missed. Zero-point motion and the entropy of vibrations are left out.", "The real host may have no moments, and any that they induce on the solute would then be false too.", "The remaining notes are on the crystal's structure and ground state.", "The magnetic order is undecided, since the lowest states are too close to rank with confidence. DFT often gives a metal weak moments that the real one lacks, so this one's may not be real."]}, "run_times": {"this_property": ["Choice of a supercell: 1 s on 16 vCPUs (AMD EPYC).", "r²SCAN single point, 40 runs (68 atoms): from 83 s (18 k-points, spin-polarised) to 60 min (147 k-points, spin-polarised) on 16 vCPUs, summing to 4.9 h.", "r²SCAN single point, 4 runs (68 atoms, 147 k-points, spin-polarised): 8.9 to 39 min each on 32 vCPUs, summing to 72 min.", "r²SCAN relaxation in a fixed cell, 35 runs (68 atoms, 18 k-points, spin-polarised): from 2.2 min (6 steps) to 14 min (8 steps) on 16 vCPUs, summing to 3.6 h.", "Together these used 174 vCPU-hours.", "Its runs, timed or not, include those on the perfect crystal, but not any shared ones behind its elements' energies and its competing phases."]}}